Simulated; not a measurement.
{"formula": "SrCr2As2", "space_group": "I4/mmm", "property": "surface energy and work function", "of": {"face": "(1 0 1)", "termination": "half a plane of Sr, with Cr at 0.97 Å beneath it as cut"}, "method": {"name": "r²SCAN on a slab", "program": "dft", "known_error": "In our r²SCAN tests on four faces of Fe and Ni, work functions were 0.25 to 1.0 eV too low, and Fe's mean surface energy matched measurement; other magnets' are untested."}, "notes": ["The slab was started in the crystal's magnetic order, and no other was tried at the face.", "The surface stress is rough: in our test on one face of a metal, it went from 0.8 to 1.9 N/m with the mesh and the thickness.", "The moments are sizes, for each element's outermost atoms, however deep those lie. Each is within a sphere whose radius is about 0.4 of its atom's shortest bond, so a change in that bond at the face changes the value by that alone.", "The cut leaves half of one plane on each side, and a face that ends in a whole plane can have very different values.", "The cut breaks 14.9 Sr–As (3.33 Å), 7.5 Cr–As (2.52 Å) and 7.5 Cr–Cr (2.90 Å) bonds per nm², for the two new faces together.", "The slab is bare and stoichiometric. A learned potential (PET-OMat) chose its cut and starting positions, from which r²SCAN relaxed it. A reconstruction may have been missed, and no other thickness was tried.", "The remaining notes are on the crystal's structure and ground state.", "r²SCAN can give a metal moments that are too large, or that the real one lacks, and can choose the wrong order.", "r²SCAN's large moments on Cr made several metals' volumes over 5% too large in our tests."], "values": {"surface_energy_J_per_m2": 1.17, "work_function_eV": 3.12, "tensile_surface_stress_averaged_over_directions_N_per_m": -0.1, "outer_atoms_move_out_from_slab_middle_A": {"Sr": -0.4}, "moment_within_spheres_of_topmost_atoms_μB": {"Cr": 3.29}, "their_moment_within_spheres_in_the_crystal_μB": {"Cr": 3.14}}, "structure": {"cell": {"a": 4.099, "c": 12.428}, "sites": [["Sr", "2a", 0, 0, 0], ["Cr", "4d", 0, 0.5, 0.25], ["As", "4e", 0, 0, 0.3677]], "relaxed_in": "r²SCAN", "starting_structure": "a calculated one from the Materials Project", "slab": {"atoms": 30, "thickness_A": 11.7, "surface_cell": {"a": 4.1, "b": 13.09, "gamma": 90.0}}}, "ground_state": {"method": "r²SCAN", "program": "dft", "energy_above_hull_meV_per_atom": 0, "magnetic_order": "antiferromagnetic"}, "notes_on_the_results": {"notes": ["Another cut of this face gives 1.0 J/m²."]}, "run_times": {"this_property": ["The learned potential PET-OMat, first guess at the structure, which DFT may not use (10 atoms): 11 s on 4 vCPUs (AMD EPYC).", "The learned potential PET-OMat, screening and relaxations of candidate slabs, 3 runs (at most 96 atoms): from 69 s (1 face) to 1.7 min (13 faces) on 16 vCPUs, summing to 4.1 min.", "r²SCAN relaxation in a fixed cell, 4 runs (spin-polarised, cell with vacuum): from 37 s (30 atoms, 27 k-points, 4 steps) to 3.0 min (30 atoms, 27 k-points, 5 steps) on 16 vCPUs (AMD EPYC), summing to 5.7 min.", "r²SCAN single point, 7 runs (spin-polarised): from 36 s (10 atoms, 1,190 k-points) to 2.9 min (30 atoms, 70 k-points, cell with vacuum) on 16 vCPUs (AMD EPYC), summing to 8.4 min.", "Together these used 4.8 vCPU-hours.", "These runs were for 4 cuts of its faces together."]}}